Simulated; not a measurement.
{"material": "amorphous SiO₂/largely crystalline HfO₂ with an oxide layer of 75% Nb and 25% Y", "family": "dipole layers between amorphous silica and largely crystalline hafnia", "design": {"dopant": "Y", "codopant": "Nb", "share": 75}, "added_cations_1e14_per_cm2": {"Nb": 5.44, "Y": 1.81}, "method": "Learned potentials made this structure. NEP89 quenched the two films, and PET-MAD relaxed them, and then, with every mass set to 25 u, melted the middle of the stack at 5000 K, held it at 3200 K for 4.5 ps, cooled it to 1400 K in 9 ps and then to 100 K, and relaxed it. r²SCAN at 500 eV (PAW, Γ point, dipole correction) then relaxed it for up to 12 steps, towards 0.12 eV/Å. Atoms tagged 0 stayed where the potentials put them, and those tagged 2 moved as one body. The undoped stacks' and crystalline oxides' values were calculated beforehand in the DFT code, with the same PAW files. A threshold shift is the vacuum step of a blank, which is the same stack with a layer of HfO₂, less this stack's.", "check_against_measurements": "This method missed its check: for six elements, differences between mean shifts were 0.32 V off, where 0.25 was allowed and predicting no change gives 0.44. That supports a large change's direction, and not its size. The other quantities are unchecked. No measured shift was compared for Nb. Measured with Y alone, in other stacks: −0.14 V for 0.1 nm of its oxide, and −0.22 V for 0.7 nm (Zheng et al., IEEE Transactions on Electron Devices, 2022).", "limits": "There is no silicon channel, gate metal or fixed charge, and the layer was put at the interface by hand. The potentials have no explicit long-range electrostatics. PET-MAD's energies favour large dipoles more than r²SCAN's do, so it probably exaggerates differences between layers. The slab's free faces can set its gap. The melt's height is fixed by an assumed volume for each oxide, which the added thickness mostly repeats.", "note": "This is one small glass. Its step scatters from glass to glass by 0.6 to 1.2 V, depending on the layer, so only the mean of many is a prediction. A state's shares are as the DFT code divides it among the atoms, and another division would give other shares.", "zero_of_the_shifts": "The blank only adds HfO₂ to HfO₂, which should shift nothing, yet its vacuum step lies 0.26 ± 0.05 V from that of the stack with no layer, for an unknown cause. So the zero of these shifts is unsure by about that much, and those from the blank were mostly more negative than the measured ones. This layer's mean shift is negative from the blank and positive from the stack with no layer, so the calculation doesn't show which way it moves a threshold.", "threshold_shift_of_all_cells_V": {"mean": -0.268, "standard_error": 0.062, "cells": 126, "mean_from_the_stack_with_no_layer": 0.007}, "r2SCAN": {"vacuum_step_hafnia_less_silica_eV": -0.712, "slab_gap_eV": 3.449, "highest_filled_state_shares": {"O": 0.95, "Si": 0.0, "Hf": 0.05, "Nb": 0.0, "Y": 0.0}, "lowest_empty_state_shares": {"O": 0.32, "Si": 0.0, "Hf": 0.05, "Nb": 0.62, "Y": 0.0}, "threshold_shift_V": -0.304, "largest_force_left_eV_per_angstrom": 0.145, "dopants": {"Nb": {"effective_coordination_number": 4.71, "oxygen_bond_angstrom": 1.923, "share_of_its_oxygens_on_Si": 0.12, "share_of_its_oxygens_on_Hf": 0.64}, "Y": {"effective_coordination_number": 4.19, "oxygen_bond_angstrom": 2.196, "share_of_its_oxygens_on_Si": 0.7, "share_of_its_oxygens_on_Hf": 0.0}}, "Si_O_Si_bridges": 44, "oxygens_on_one_Si": 8, "O_O_bonds": 0}, "structure_from_the_learned_potentials": {"cell_angstrom": [10.5, 10.5, 30.0], "elements": "O Si O O O Si Si Si Si O O Si O O O O Si O O O O O O Si O Si O O O O O Si O O O O Si O O Si O O Si O Si Si O O O Si Si Si Si O Si Si O Si O O O Si Si O O O O O O O O O O Hf O O O Hf Hf Hf O O O Hf O O O O Hf Hf Hf Hf O Hf Hf O O O O O Hf Hf O O O Hf Hf Hf O O O O O O O Hf O O O O O O O Hf O O Hf Hf Hf O O Hf O O O O Hf O O O O O O Hf O Nb O Y Nb O O O O O O Nb O O Nb O Y O O O Nb O Nb O O O", "tags": "10011101111111000001100011010111011110101011100001010001110100000111000122221112212121111111212211222121222122221112111221121212211122112211221211111111111111111111111111", "positions_angstrom": [[5.234, 10.068, 12.478], [4.524, 10.298, 5.999], [1.972, 4.996, 6.545], [3.069, 10.289, 10.026], [2.324, 5.185, 11.233], [3.956, 2.493, 12.06], [3.104, 3.962, 7.115], [9.797, 6.457, 12.248], [5.141, 8.904, 11.399], [0.024, 9.485, 14.628], [10.246, 1.665, 11.435], [2.351, 9.216, 11.045], [3.433, 1.278, 12.982], [7.666, 3.365, 10.773], [4.598, 0.019, 7.637], [3.506, 0.895, 5.335], [0.924, 6.164, 7.01], [7.426, 4.479, 6.392], [9.435, 8.549, 8.709], [0.332, 7.475, 12.982], [7.819, 1.199, 12.239], [1.912, 10.171, 6.94], [0.801, 6.593, 8.579], [9.848, 1.529, 6.343], [8.265, 6.506, 12.74], [6.924, 2.493, 12.018], [3.828, 8.836, 5.774], [9.53, 9.656, 12.176], [4.62, 3.964, 6.448], [5.725, 5.778, 12.748], [7.042, 5.84, 10.439], [0.023, 7.634, 9.523], [3.237, 8.404, 8.293], [4.118, 3.821, 13.094], [6.782, 3.464, 13.322], [2.711, 5.653, 16.12], [4.444, 0.205, 13.742], [7.57, 10.186, 7.592], [1.656, 9.703, 12.433], [2.565, 8.672, 6.819], [3.627, 8.25, 11.467], [9.697, 3.078, 6.75], [0.273, 9.148, 13.102], [6.408, 8.0, 11.726], [6.88, 6.513, 11.915], [2.15, 1.126, 6.218], [9.974, 0.565, 7.656], [9.91, 5.659, 6.626], [6.497, 2.114, 6.979], [2.482, 4.168, 9.972], [7.138, 0.727, 6.408], [9.113, 0.55, 11.455], [8.919, 4.444, 7.098], [8.658, 4.427, 8.716], [4.135, 9.626, 8.922], [7.273, 4.492, 9.624], [5.413, 9.277, 9.828], [5.535, 4.464, 13.659], [6.092, 4.233, 8.594], [1.124, 8.542, 10.245], [2.488, 2.455, 7.114], [8.942, 10.105, 8.474], [6.124, 3.7, 7.051], [1.508, 7.546, 6.336], [8.492, 1.073, 5.564], [10.373, 4.972, 12.526], [8.636, 0.218, 9.933], [9.767, 6.71, 10.636], [3.309, 4.565, 8.58], [6.03, 0.002, 5.463], [0.724, 1.404, 5.486], [1.052, 3.73, 9.381], [3.611, 2.782, 22.847], [5.361, 3.898, 23.128], [0.114, 5.308, 22.646], [5.354, 5.269, 24.597], [10.425, 4.361, 18.886], [7.118, 0.328, 20.576], [7.174, 5.62, 20.459], [7.114, 1.315, 24.237], [7.112, 0.059, 22.656], [3.377, 9.775, 18.864], [1.86, 0.019, 24.609], [5.552, 2.95, 19.137], [7.109, 8.033, 22.838], [5.457, 6.718, 20.712], [1.965, 9.443, 20.974], [5.449, 2.201, 11.483], [3.447, 9.511, 16.688], [3.616, 0.48, 20.515], [0.147, 5.603, 20.537], [1.773, 2.98, 19.311], [3.6, 5.309, 22.646], [8.874, 2.879, 19.451], [8.865, 3.897, 23.131], [8.858, 5.272, 24.598], [8.898, 1.454, 20.914], [5.652, 2.471, 17.087], [8.867, 0.02, 24.608], [5.362, 0.02, 24.611], [5.359, 9.15, 23.138], [3.596, 5.639, 20.494], [3.608, 0.058, 22.654], [1.774, 6.829, 20.787], [0.114, 2.782, 22.848], [3.605, 6.56, 24.232], [1.862, 3.9, 23.134], [0.126, 0.342, 20.573], [0.113, 0.06, 22.65], [0.108, 8.034, 22.841], [5.365, 2.462, 24.657], [1.854, 7.713, 24.661], [5.381, 1.472, 20.701], [5.22, 4.204, 20.846], [5.312, 9.43, 20.903], [3.613, 1.313, 24.237], [10.29, 1.374, 15.597], [8.947, 4.175, 21.03], [8.146, 1.094, 16.83], [1.864, 2.462, 24.665], [5.359, 7.71, 24.659], [0.35, 6.829, 18.692], [0.065, 5.561, 15.95], [7.106, 6.563, 24.227], [1.45, 3.387, 17.155], [7.104, 5.308, 22.642], [5.505, 8.168, 19.246], [8.86, 9.15, 23.134], [0.114, 1.311, 24.238], [8.863, 9.419, 20.962], [4.934, 4.898, 18.195], [8.829, 8.293, 19.147], [7.116, 2.783, 22.844], [8.855, 7.712, 24.658], [7.162, 9.491, 19.076], [1.79, 4.153, 21.034], [1.857, 9.15, 23.135], [3.607, 8.033, 22.847], [1.848, 1.47, 20.794], [5.369, 4.957, 15.178], [1.858, 5.27, 24.608], [8.863, 2.463, 24.664], [7.301, 4.208, 19.065], [0.107, 6.564, 24.231], [0.202, 9.362, 19.188], [1.038, 5.46, 17.385], [3.109, 2.839, 10.755], [1.937, 5.104, 13.373], [1.884, 8.27, 19.313], [7.566, 9.955, 15.015], [2.515, 4.929, 18.866], [2.042, 8.247, 17.345], [7.216, 1.748, 19.114], [3.788, 9.579, 14.683], [1.696, 3.211, 14.246], [1.405, 2.142, 15.738], [5.47, 1.157, 14.572], [9.091, 8.83, 17.17], [9.108, 10.138, 15.88], [4.816, 7.586, 17.019], [10.073, 3.618, 10.759], [0.08, 1.771, 19.023], [3.612, 7.302, 19.281], [8.963, 6.724, 20.581], [6.334, 0.973, 16.299], [3.594, 2.18, 19.083], [4.494, 5.788, 16.702], [7.153, 7.017, 18.883], [2.558, 0.803, 16.328], [5.351, 10.162, 17.136]]}, "structure_after_r2SCAN": {"cell_angstrom": [10.5, 10.5, 30.0], "elements": "O Si O O O Si Si Si Si O O Si O O O O Si O O O O O O Si O Si O O O O O Si O O O O Si O O Si O O Si O Si Si O O O Si Si Si Si O Si Si O Si O O O Si Si O O O O O O O O O O Hf O O O Hf Hf Hf O O O Hf O O O O Hf Hf Hf Hf O Hf Hf O O O O O Hf Hf O O O Hf Hf Hf O O O O O O O Hf O O O O O O O Hf O O Hf Hf Hf O O Hf O O O O Hf O O O O O O Hf O Nb O Y Nb O O O O O O Nb O O Nb O Y O O O Nb O Nb O O O", "tags": "10011101111111000001100011010111011110101011100001010001110100000111000122221112212121111111212211222121222122221112111221121212211122112211221211111111111111111111111111", "positions_angstrom": [[5.336, 10.156, 12.193], [4.524, 10.298, 5.999], [1.972, 4.996, 6.545], [3.104, 10.307, 10.009], [2.472, 5.37, 11.195], [3.972, 2.562, 12.027], [3.104, 3.962, 7.115], [9.811, 6.423, 12.177], [5.214, 8.86, 11.286], [0.234, 9.453, 14.513], [10.358, 1.482, 11.428], [2.406, 9.185, 10.984], [3.481, 1.277, 12.876], [7.708, 3.3, 10.736], [4.598, 0.019, 7.637], [3.506, 0.895, 5.335], [0.924, 6.164, 7.01], [7.426, 4.479, 6.392], [9.435, 8.549, 8.709], [0.404, 7.414, 12.877], [7.881, 1.208, 12.233], [1.912, 10.171, 6.94], [0.801, 6.593, 8.579], [9.848, 1.529, 6.343], [8.313, 6.499, 12.754], [6.944, 2.48, 12.002], [3.828, 8.836, 5.774], [9.543, 9.562, 12.147], [4.62, 3.964, 6.448], [5.771, 5.825, 12.87], [7.029, 5.757, 10.511], [0.027, 7.642, 9.506], [3.237, 8.404, 8.293], [4.184, 3.83, 13.092], [6.838, 3.481, 13.29], [2.767, 5.783, 15.518], [4.574, 0.217, 13.498], [7.57, 10.186, 7.592], [1.727, 9.669, 12.363], [2.565, 8.672, 6.819], [3.691, 8.234, 11.39], [9.697, 3.078, 6.75], [0.356, 9.076, 12.99], [6.462, 7.973, 11.693], [6.91, 6.489, 11.965], [2.15, 1.126, 6.218], [9.974, 0.565, 7.656], [9.91, 5.659, 6.626], [6.497, 2.114, 6.979], [2.497, 4.29, 9.998], [7.138, 0.727, 6.408], [9.134, 0.473, 11.451], [8.919, 4.444, 7.098], [8.658, 4.427, 8.716], [4.135, 9.626, 8.922], [7.286, 4.46, 9.629], [5.454, 9.187, 9.71], [5.579, 4.453, 13.695], [6.092, 4.233, 8.594], [1.154, 8.544, 10.199], [2.488, 2.455, 7.114], [8.942, 10.105, 8.474], [6.124, 3.7, 7.051], [1.508, 7.546, 6.336], [8.492, 1.073, 5.564], [10.386, 4.942, 12.381], [8.615, 0.205, 9.932], [9.713, 6.774, 10.6], [3.309, 4.565, 8.58], [6.03, 0.002, 5.463], [0.724, 1.404, 5.486], [1.041, 3.87, 9.452], [3.891, 2.97, 22.355], [5.641, 4.086, 22.636], [0.395, 5.497, 22.154], [5.635, 5.457, 24.105], [10.731, 4.532, 18.373], [7.368, 0.482, 20.11], [7.407, 5.751, 19.987], [7.394, 1.504, 23.746], [7.392, 0.247, 22.164], [3.336, 10.004, 18.368], [2.14, 0.207, 24.118], [5.821, 3.099, 18.742], [7.389, 8.221, 22.347], [5.745, 6.901, 20.277], [2.185, 9.612, 20.526], [5.468, 2.265, 11.43], [3.543, 9.544, 16.323], [3.835, 0.644, 20.03], [0.351, 5.749, 20.065], [2.013, 3.138, 18.752], [3.88, 5.497, 22.154], [9.136, 3.016, 18.958], [9.145, 4.085, 22.639], [9.138, 5.46, 24.106], [9.176, 1.622, 20.426], [5.833, 2.492, 16.732], [9.147, 0.208, 24.116], [5.642, 0.208, 24.119], [5.639, 9.338, 22.646], [3.946, 5.822, 19.991], [3.888, 0.246, 22.162], [1.998, 6.962, 20.278], [0.394, 2.97, 22.357], [3.885, 6.748, 23.74], [2.142, 4.088, 22.643], [0.388, 0.511, 20.087], [0.393, 0.248, 22.158], [0.388, 8.222, 22.35], [5.645, 2.65, 24.165], [2.134, 7.901, 24.169], [5.611, 1.633, 20.241], [5.573, 4.362, 20.471], [5.539, 9.619, 20.369], [3.893, 1.501, 23.746], [10.381, 1.437, 15.199], [9.248, 4.32, 20.527], [8.296, 1.142, 16.515], [2.144, 2.65, 24.173], [5.64, 7.898, 24.168], [0.446, 7.004, 18.266], [0.214, 5.649, 15.376], [7.387, 6.751, 23.735], [1.653, 3.509, 16.612], [7.384, 5.496, 22.15], [5.822, 8.318, 18.734], [9.14, 9.338, 22.642], [0.394, 1.499, 23.746], [9.148, 9.599, 20.499], [5.188, 5.121, 18.149], [9.099, 8.4, 18.759], [7.396, 2.971, 22.352], [9.135, 7.9, 24.166], [7.445, 9.633, 18.637], [2.144, 4.382, 20.403], [2.138, 9.338, 22.643], [3.887, 8.221, 22.356], [2.09, 1.67, 20.28], [5.392, 4.854, 15.24], [2.138, 5.458, 24.116], [9.143, 2.651, 24.172], [7.592, 4.341, 18.578], [0.388, 6.752, 23.739], [0.448, 9.535, 18.699], [1.164, 5.704, 16.844], [3.087, 2.931, 10.76], [1.94, 5.265, 13.332], [2.058, 8.376, 18.895], [7.677, 9.986, 14.724], [2.845, 5.282, 18.029], [2.237, 8.119, 16.921], [7.471, 1.896, 18.685], [3.998, 9.51, 14.373], [1.682, 3.201, 13.754], [1.516, 2.174, 15.274], [5.609, 1.169, 14.31], [9.251, 8.846, 16.785], [9.235, 10.198, 15.566], [4.955, 7.553, 16.659], [10.111, 3.443, 10.808], [0.344, 1.92, 18.502], [3.885, 7.595, 18.966], [9.182, 6.873, 20.204], [6.481, 0.946, 16.017], [3.848, 2.4, 18.609], [4.402, 5.81, 16.597], [7.432, 7.142, 18.426], [2.666, 0.813, 15.866], [5.486, 10.113, 16.872]]}, "run_times": ["melt and quench of 2 cells with the learned potential PET-MAD, 64 runs (170 atoms): 3,307 to 7,091 s each on 4 vCPUs (AMD EPYC, Intel Xeon).", "r²SCAN relaxation, 127 runs (170 atoms): 112 to 1,051 s each on 16 vCPUs (AMD EPYC, Intel Xeon).", "HSE06 single point, 4 runs (170 atoms): 429 to 949 s each on 16 vCPUs (AMD EPYC, Intel Xeon)."]}